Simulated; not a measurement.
{"formula": "NH4AgCl3", "space_group": "P-4m2", "property": "optical response and colour of a metal", "method": {"name": "r²SCAN", "program": "dft", "known_error": "In our tests on 21 metals, its reflectance near 633 nm missed the measured one by 4 percentage points in the median, but by 19 to 28 in copper, TiN and AuAl₂, and in an earlier test by 38 in VN."}, "notes": ["The spectrum is that of independent particles, without local fields or spin–orbit coupling. The free electrons' damping isn't calculated, but taken as 0.1 eV. The transitions between bands are smeared by 0.1 eV, and their lifetimes, which would smooth peaks and dips, are left out.", "A reflectance is a flat surface's at normal incidence, and the colour is that of its mirror reflection in daylight. They and ε are means over polarisations. The film is free-standing and has that mean ε, and the sunlight is AM1.5G. The sphere is far smaller than the wavelength, and a value for a range is a mean over photon energy. The dip is the lowest clear local minimum from 390 to 750 nm, and its place is only rough.", "The lowest plasmon is taken as the first energy at which ε₁ rises through zero with an ε₂ under 2, or under 5 if that zero is sharp. The strongest peak of energy loss can lie far higher."], "caution": "The crystal's structure or ground state is in some doubt; see the notes after the results.", "values": {"unscreened_plasma_energy_of_free_electrons_eV": 3.3, "least_unscreened_plasma_energy_over_polarisations_eV": 3.25, "polarisation_of_plasmon_and_onset": "none, as they are those of the mean ε", "lowest_plasmon_eV": 2.27, "interband_onset_eV": null, "width_of_clear_window_above_plasmon_eV": 3.35, "reflectance_percent": {"450 nm": 3, "550 nm": 18, "633 nm": 38, "650 nm": 41}, "permittivity_at_633_nm": {"ε1": -0.85, "ε2": 1.2}, "dip_in_reflectance": {"wavelength_nm": 410, "reflectance_percent": 0}, "interband_ε2": {"0.5 eV": 9.1, "0.75 eV": 8.1, "1 eV": 3.1, "1.25 eV": 1.2, "1.5 eV": 1.7, "2 eV": 1.0, "3 eV": 0.12, "5 eV": 0.04}, "plasmonic_quality_−ε1/ε2_at_633_nm": 0.71, "colour_CIELAB": {"L*": 52, "a*": 15, "b*": 51, "C*": 53}, "sunlight_absorbed_by_an_opaque_piece_percent": 54, "daylight_through_a_10_nm_film_percent": 90, "width_of_hyperbolic_range_eV": 0.0, "absorption_of_a_small_sphere_in_water_um2_per_um3": {"400 to 700 nm": 16, "700 to 1350 nm": 43}, "mean_interband_ε2_from_800_to_2500_nm": 4.4}, "structure": {"cell": {"a": 5.096, "c": 5.021}, "sites": [["Ag", "1a", 0, 0, 0], ["N", "1c", 0.5, 0.5, 0.5], ["H", "4k", 0.3359, 0.5, 0.3815], ["Cl", "1d", 0, 0, 0.5], ["Cl", "2g", 0, 0.5, 0.0193]], "relaxed_in": "r²SCAN", "starting_structure": "a calculated one from the Alexandria database"}, "ground_state": {"method": "r²SCAN", "program": "dft", "energy_above_hull_meV_per_atom": 0, "magnetic_order": "none"}, "notes_on_the_results": {"notes": ["The free electrons' plasma energy is 3.30 eV (3.2 across c and 3.4 along c). With the transitions between bands, the lowest plasmon lies at 2.27 eV, where the mean ε₁ rises through zero and ε₂, with the free electrons' part, is 0.98. By axis, the lowest plasmons are: 2.26 eV across c and 2.28 eV along c.", "Up to 8 eV, the mean ε₂ of the transitions between bands has local peaks of 9.6 at 0.6 eV and 1.9 at 6.1 eV. It is already over 1 at 0.3 eV, the lowest energy that is looked at, so no onset is given. But it falls under 1 higher up. Counting only energies below 5 eV, it stays there longest from 2.00 eV, and that stretch ends at 5.63 eV. It stays under 1 from the plasmon up to 5.63 eV, which is a clear window of 3.35 eV.", "At 633 nm, by axis, ε is −0.75 + 1.3i across c and −1.1 + 1.0i along c. Depending on the polarisation, it reflects 34% across c and 46% along c, a contrast of 11 points by the unrounded values.", "Between 0.5 and 5 eV, a small sphere of it in water absorbs with its most prominent peak at 1.36 eV, where its cross-section for each volume is 80 μm² per μm³ and ε is −3.5 + 1.7i for the polarisation that absorbs most. The sphere's plasmon needs ε₁ near −3.5 and a small ε₂.", "The remaining notes are on the crystal's structure and ground state.", "In our runs, under 1% of the halogen-rich crystals that began from a measured structure were metals without moments. So the real crystal may distort, split its valences or take moments, and have a gap, though HSE06 seldom opened one in such a metal's own structure."]}, "run_times": {"this_property": ["r²SCAN single point with independent-particle optics (9 atoms, 432 k-points, 66 bands, k·p interpolation between the k-points): 71 s on 4 vCPUs (Intel Xeon)."]}}